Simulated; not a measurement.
{"formula": "C8H12CaN2O8", "space_group": "P2_1/c", "property": "electric field gradients and quadrupole couplings", "method": {"name": "r²SCAN+rVV10", "program": "dft", "known_error": "In our tests on 74 crystals, 83 quadrupole couplings of various elements lay typically 10% from the measured ones, and within 25% four times in five, though small ones can be far off."}, "notes": ["The gradients are for atoms at rest. Vzz is the tensor's principal value of largest size. A coupling is the size of eQVzz/h, for the isotope's tabulated quadrupole moment Q (Stone, IAEA, INDC(NDS)-0833, 2021). A site's number counts its element's sites in the structure's order.", "Our tests had no ²H, and no ¹⁴N in a molecule. Where water or a CH₃, NH₃ or NH₄ group turns, a measured coupling is an average, and can be far smaller.", "The remaining notes are on the crystal's structure and ground state.", "The gap in r²SCAN+rVV10 is typically 20 to 30% too narrow, by our tests."], "caution": "Some of these results are doubtful; see the notes after them.", "values": {"sites": {"Ca": {"Vzz_1e21_V_per_m2": -0.89, "asymmetry": 0.1, "isotope": "43Ca", "quadrupole_coupling_size_MHz": 0.874, "highest_NQR_line_MHz": 0.187}, "C1": {"Vzz_1e21_V_per_m2": 3.14, "asymmetry": 0.29}, "C2": {"Vzz_1e21_V_per_m2": 3.91, "asymmetry": 0.27}, "C3": {"Vzz_1e21_V_per_m2": 3.36, "asymmetry": 0.44}, "C4": {"Vzz_1e21_V_per_m2": 3.24, "asymmetry": 0.38}, "O1": {"Vzz_1e21_V_per_m2": -11.5, "asymmetry": 0.82, "isotope": "17O", "quadrupole_coupling_size_MHz": 7.09, "highest_NQR_line_MHz": 1.93}, "O2": {"Vzz_1e21_V_per_m2": -12.8, "asymmetry": 0.86, "isotope": "17O", "quadrupole_coupling_size_MHz": 7.9, "highest_NQR_line_MHz": 2.14}, "O3": {"Vzz_1e21_V_per_m2": -13.3, "asymmetry": 0.67, "isotope": "17O", "quadrupole_coupling_size_MHz": 8.25, "highest_NQR_line_MHz": 2.31}, "O4": {"Vzz_1e21_V_per_m2": -13.4, "asymmetry": 0.35, "isotope": "17O", "quadrupole_coupling_size_MHz": 8.29, "highest_NQR_line_MHz": 2.43}, "N": {"Vzz_1e21_V_per_m2": -8.19, "asymmetry": 0.1, "Vzz_axis": "at 89° to its shortest bond (to C)", "isotope": "14N", "quadrupole_coupling_size_MHz": 4.05, "highest_NQR_line_MHz": 3.13}, "H1": {"Vzz_1e21_V_per_m2": 2.75, "asymmetry": 0.07, "isotope": "2H", "quadrupole_coupling_size_MHz": 0.19, "highest_NQR_line_MHz": 0.146}, "H2": {"Vzz_1e21_V_per_m2": 2.67, "asymmetry": 0.09, "isotope": "2H", "quadrupole_coupling_size_MHz": 0.185, "highest_NQR_line_MHz": 0.143}, "H3": {"Vzz_1e21_V_per_m2": 3.31, "asymmetry": 0.12, "isotope": "2H", "quadrupole_coupling_size_MHz": 0.229, "highest_NQR_line_MHz": 0.178}, "H4": {"Vzz_1e21_V_per_m2": 3.19, "asymmetry": 0.12, "isotope": "2H", "quadrupole_coupling_size_MHz": 0.221, "highest_NQR_line_MHz": 0.172}, "H5": {"Vzz_1e21_V_per_m2": 2.55, "asymmetry": 0.1, "isotope": "2H", "quadrupole_coupling_size_MHz": 0.176, "highest_NQR_line_MHz": 0.136}, "H6": {"Vzz_1e21_V_per_m2": 2.59, "asymmetry": 0.09, "isotope": "2H", "quadrupole_coupling_size_MHz": 0.179, "highest_NQR_line_MHz": 0.138}}}, "structure": {"cell": {"a": 7.469, "b": 5.566, "c": 14.359, "beta": 115.19}, "sites": [["Ca", "2a", 0, 0, 0], ["C", "4e", 0.2065, 0.0274, 0.2935], ["C", "4e", 0.2587, 0.2267, 0.2356], ["C", "4e", 0.3472, 0.1775, 0.4662], ["C", "4e", 0.4885, 0.6855, 0.9278], ["O", "4e", 0.1355, 0.2538, 0.142], ["O", "4e", 0.2259, 0.7021, 0.09], ["O", "4e", 0.2175, 0.1631, 0.9408], ["O", "4e", 0.4102, 0.15, 0.7797], ["N", "4e", 0.3475, 0.0104, 0.4004], ["H", "4e", 0.0584, 0.0611, 0.2878], ["H", "4e", 0.2039, 0.6435, 0.7556], ["H", "4e", 0.1952, 0.5443, 0.1104], ["H", "4e", 0.3636, 0.74, 0.1377], ["H", "4e", 0.4102, 0.6443, 0.4214], ["H", "4e", 0.447, 0.1943, 0.6276]], "relaxed_in": "r²SCAN+rVV10", "starting_structure": "a measured one from the Crystallography Open Database"}, "ground_state": {"method": "r²SCAN+rVV10", "program": "dft", "energy_above_hull_meV_per_atom": 129, "magnetic_order": "none"}, "notes_on_the_results": {"notes": ["Among the atoms of N, Vzz lies along 2 different directions.", "By Löwdin's projections, N's p orbital along the axis of Vzz holds 1.55 electrons, and the two across it 1.18 each on average. These counts move charge from anions to cations, so they compare only between sites with like neighbours, and to about 0.03 electron. In our tests such counts followed large changes of a gradient, but not always those of about 10%.", "Where the asymmetry is near 1, Vzz's sign and axis say little."]}, "run_times": {"this_property": ["r²SCAN+rVV10 single point with electric field gradients (62 atoms, 80 k-points): 19 s on 16 vCPUs (AMD EPYC).", "r²SCAN+rVV10 single point (62 atoms, 80 k-points): 35 s on 16 vCPUs (AMD EPYC).", "Together these used 14 vCPU-minutes."]}}